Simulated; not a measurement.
{"series": "Ions by the loss of H from the compounds HOX, in the gas", "what_changes": "the group X", "about": "These values are gathered from the members' own records, and the series may have further members that aren't given here. A pair of members is compared in the methods that have both. The methods disagree on it if two put it in opposite orders, each by more than any stated margin, and it's otherwise too close to tell if one is within that margin. Signs are counted likewise. A percentage is null where the mean size is within the margin. Agreement between methods doesn't show that they're right.", "quantities": [{"quantity": "the threshold at 0 K of dissociative attachment, with the electron on what is lost, in eV", "methods_and_checks": ["A threshold is the least energy that an electron has to bring for the parts at rest, with no barrier or resonance calculated, and a negative one means that the step gives out energy. Single points in PySCF, in a triple-zeta basis with diffuse functions (quadruple zeta for CCSD(T)), on ωB97X-D3(BJ) structures, with a shared spin–orbit shift and, unless the value is vertical, zero-point energy. A member may never have been made. Each ion has the lowest form that any start reached. Other isomers weren't searched for, and may lie lower. Thresholds of attachment aren't checked against measurements."], "members": [{"member": "e⁻ + H2O → OH + H⁻", "ωB97M-V": 4.23, "PBE0-D3(BJ)": 4.29, "r²SCAN-D4": 4.19, "B2GP-PLYP-D3(BJ)": 4.42, "CCSD(T)": 4.32}, {"member": "e⁻ + NH2OH → H2NO + H⁻", "ωB97M-V": 2.39, "PBE0-D3(BJ)": 2.37, "r²SCAN-D4": 2.26, "B2GP-PLYP-D3(BJ)": 2.58, "CCSD(T)": 2.55}, {"member": "e⁻ + NH2OH → HONH + H⁻", "ωB97M-V": 2.79, "PBE0-D3(BJ)": 2.82, "r²SCAN-D4": 2.67, "B2GP-PLYP-D3(BJ)": 2.97, "CCSD(T)": 2.86}, {"member": "e⁻ + H2O2 → HO2 + H⁻", "ωB97M-V": 2.82, "PBE0-D3(BJ)": 2.82, "r²SCAN-D4": 2.73, "B2GP-PLYP-D3(BJ)": 3.04, "CCSD(T)": 2.95}, {"member": "e⁻ + HOF → OF + H⁻", "ωB97M-V": 3.38, "PBE0-D3(BJ)": 3.4, "r²SCAN-D4": 3.3, "B2GP-PLYP-D3(BJ)": 3.58, "CCSD(T)": 3.5}, {"member": "e⁻ + HOCl → ClO + H⁻", "ωB97M-V": 3.22, "PBE0-D3(BJ)": 3.22, "r²SCAN-D4": 3.08, "B2GP-PLYP-D3(BJ)": 3.44, "CCSD(T)": 3.31}, {"member": "e⁻ + HOBr → BrO + H⁻", "ωB97M-V": 3.34, "PBE0-D3(BJ)": 3.35, "r²SCAN-D4": 3.19, "B2GP-PLYP-D3(BJ)": 3.58, "CCSD(T)": 3.41}, {"member": "e⁻ + HOI → IO + H⁻", "ωB97M-V": 3.4, "PBE0-D3(BJ)": 3.38, "r²SCAN-D4": 3.2, "B2GP-PLYP-D3(BJ)": 3.64, "CCSD(T)": 3.41}], "agreement": {"margin": 0.05, "all methods": {"on_each_member's_sign": {"agree": 8, "disagree": 0}, "on_each_pair's_order": {"agree": 24, "disagree": 1, "too_close_to_tell": 3}}, "PBE0-D3(BJ) against ωB97M-V": {"on_each_member's_sign": {"agree": 8, "disagree": 0}, "on_each_pair's_order": {"agree": 24, "disagree": 0, "too_close_to_tell": 4}, "mean_difference": 0.01, "mean_absolute_difference_as_percent_of_the_mean_size": 0.6, "mean_absolute_difference_in_changes_between_members_as_percent_of_their_mean_size": 5.0}, "r²SCAN-D4 against ωB97M-V": {"on_each_member's_sign": {"agree": 8, "disagree": 0}, "on_each_pair's_order": {"agree": 24, "disagree": 0, "too_close_to_tell": 4}, "mean_difference": -0.119, "mean_absolute_difference_as_percent_of_the_mean_size": 3.7, "mean_absolute_difference_in_changes_between_members_as_percent_of_their_mean_size": 9.2}, "B2GP-PLYP-D3(BJ) against ωB97M-V": {"on_each_member's_sign": {"agree": 8, "disagree": 0}, "on_each_pair's_order": {"agree": 25, "disagree": 0, "too_close_to_tell": 3}, "mean_difference": 0.21, "mean_absolute_difference_as_percent_of_the_mean_size": 6.6, "mean_absolute_difference_in_changes_between_members_as_percent_of_their_mean_size": 4.4}, "CCSD(T) against ωB97M-V": {"on_each_member's_sign": {"agree": 8, "disagree": 0}, "on_each_pair's_order": {"agree": 24, "disagree": 0, "too_close_to_tell": 4}, "mean_difference": 0.0925, "mean_absolute_difference_as_percent_of_the_mean_size": 2.9, "mean_absolute_difference_in_changes_between_members_as_percent_of_their_mean_size": 8.5}}}, {"quantity": "the threshold at 0 K of dissociative ionisation, in eV", "methods_and_checks": ["A threshold is the least energy that an electron has to bring for the parts at rest, with no barrier or resonance calculated, and a negative one means that the step gives out energy. Single points in PySCF, in a triple-zeta basis with diffuse functions (quadruple zeta for CCSD(T)), on ωB97X-D3(BJ) structures, with a shared spin–orbit shift and, unless the value is vertical, zero-point energy. A member may never have been made. Each ion has the lowest form that any start reached. Other isomers weren't searched for, and may lie lower. The check that follows covers only the members that are marked as within it. On 16 measured thresholds of dissociative ionisation (of halomethanes, three hydrides and three carbonyls), ωB97M-V is off by a mean of 0.25 eV (2.1%), which passes the limit of 3% that was set beforehand, as do its trends."], "members": [{"member": "e⁻ + H2O → OH⁺ + H + 2 e⁻", "ωB97M-V": 17.97, "PBE0-D3(BJ)": 17.83, "r²SCAN-D4": 17.86, "B2GP-PLYP-D3(BJ)": 17.85, "CCSD(T)": 17.96}, {"member": "e⁻ + NH2OH → H2NO⁺ + H + 2 e⁻", "note": "It's within the check.", "ωB97M-V": 12.34, "PBE0-D3(BJ)": 12.3, "r²SCAN-D4": 12.34, "B2GP-PLYP-D3(BJ)": 12.28, "CCSD(T)": 12.3}, {"member": "e⁻ + NH2OH → HONH⁺ + H + 2 e⁻", "note": "It's within the check.", "ωB97M-V": 13.03, "PBE0-D3(BJ)": 13.08, "r²SCAN-D4": 13.12, "B2GP-PLYP-D3(BJ)": 13.05, "CCSD(T)": 13.05}, {"member": "e⁻ + H2O2 → HO2⁺ + H + 2 e⁻", "note": "It's within the check.", "ωB97M-V": 14.81, "PBE0-D3(BJ)": 14.57, "r²SCAN-D4": 14.49, "B2GP-PLYP-D3(BJ)": 14.77, "CCSD(T)": 14.98}, {"member": "e⁻ + HOF → OF⁺ + H + 2 e⁻", "ωB97M-V": 16.82, "PBE0-D3(BJ)": 16.6, "r²SCAN-D4": 16.5, "B2GP-PLYP-D3(BJ)": 16.77, "CCSD(T)": 16.91}, {"member": "e⁻ + HOCl → ClO⁺ + H + 2 e⁻", "ωB97M-V": 14.79, "PBE0-D3(BJ)": 14.59, "r²SCAN-D4": 14.43, "B2GP-PLYP-D3(BJ)": 14.67, "CCSD(T)": 14.84}, {"member": "e⁻ + HOI → IO⁺ + H + 2 e⁻", "ωB97M-V": 13.95, "PBE0-D3(BJ)": 13.71, "r²SCAN-D4": 13.51, "B2GP-PLYP-D3(BJ)": 13.68, "CCSD(T)": 13.81}], "agreement": {"margin": 0.05, "all methods": {"on_each_member's_sign": {"agree": 7, "disagree": 0}, "on_each_pair's_order": {"agree": 20, "disagree": 0, "too_close_to_tell": 1}}, "PBE0-D3(BJ) against ωB97M-V": {"on_each_member's_sign": {"agree": 7, "disagree": 0}, "on_each_pair's_order": {"agree": 20, "disagree": 0, "too_close_to_tell": 1}, "mean_difference": -0.147, "mean_absolute_difference_as_percent_of_the_mean_size": 1.1, "mean_absolute_difference_in_changes_between_members_as_percent_of_their_mean_size": 5.3}, "r²SCAN-D4 against ωB97M-V": {"on_each_member's_sign": {"agree": 7, "disagree": 0}, "on_each_pair's_order": {"agree": 20, "disagree": 0, "too_close_to_tell": 1}, "mean_difference": -0.209, "mean_absolute_difference_as_percent_of_the_mean_size": 1.6, "mean_absolute_difference_in_changes_between_members_as_percent_of_their_mean_size": 9.9}, "B2GP-PLYP-D3(BJ) against ωB97M-V": {"on_each_member's_sign": {"agree": 7, "disagree": 0}, "on_each_pair's_order": {"agree": 20, "disagree": 0, "too_close_to_tell": 1}, "mean_difference": -0.0914, "mean_absolute_difference_as_percent_of_the_mean_size": 0.7, "mean_absolute_difference_in_changes_between_members_as_percent_of_their_mean_size": 4.3}, "CCSD(T) against ωB97M-V": {"on_each_member's_sign": {"agree": 7, "disagree": 0}, "on_each_pair's_order": {"agree": 20, "disagree": 0, "too_close_to_tell": 1}, "mean_difference": 0.02, "mean_absolute_difference_as_percent_of_the_mean_size": 0.5, "mean_absolute_difference_in_changes_between_members_as_percent_of_their_mean_size": 4.9}}}, {"quantity": "the threshold at 0 K of dissociative attachment, with the electron on what remains, in eV", "methods_and_checks": ["A threshold is the least energy that an electron has to bring for the parts at rest, with no barrier or resonance calculated, and a negative one means that the step gives out energy. Single points in PySCF, in a triple-zeta basis with diffuse functions (quadruple zeta for CCSD(T)), on ωB97X-D3(BJ) structures, with a shared spin–orbit shift and, unless the value is vertical, zero-point energy. A member may never have been made. Each ion has the lowest form that any start reached. Other isomers weren't searched for, and may lie lower. Thresholds of attachment aren't checked against measurements."], "members": [{"member": "e⁻ + H2O → OH⁻ + H", "ωB97M-V": 3.29, "PBE0-D3(BJ)": 3.29, "r²SCAN-D4": 3.25, "B2GP-PLYP-D3(BJ)": 3.19, "CCSD(T)": 3.26}, {"member": "e⁻ + NH2OH → H2NO⁻ + H", "ωB97M-V": 3.07, "PBE0-D3(BJ)": 3.05, "r²SCAN-D4": 3.0, "B2GP-PLYP-D3(BJ)": 2.99, "CCSD(T)": 3.05}, {"member": "e⁻ + NH2OH → HONH⁻ + H", "ωB97M-V": 3.54, "PBE0-D3(BJ)": 3.59, "r²SCAN-D4": 3.5, "B2GP-PLYP-D3(BJ)": 3.49, "CCSD(T)": 3.5}, {"member": "e⁻ + H2O2 → HO2⁻ + H", "ωB97M-V": 2.67, "PBE0-D3(BJ)": 2.69, "r²SCAN-D4": 2.65, "B2GP-PLYP-D3(BJ)": 2.58, "CCSD(T)": 2.65}, {"member": "e⁻ + HOF → OF⁻ + H", "ωB97M-V": 1.95, "PBE0-D3(BJ)": 1.99, "r²SCAN-D4": 1.97, "B2GP-PLYP-D3(BJ)": 1.89, "CCSD(T)": 1.97}, {"member": "e⁻ + HOCl → ClO⁻ + H", "ωB97M-V": 1.79, "PBE0-D3(BJ)": 1.74, "r²SCAN-D4": 1.7, "B2GP-PLYP-D3(BJ)": 1.7, "CCSD(T)": 1.78}, {"member": "e⁻ + HOI → IO⁻ + H", "ωB97M-V": 1.84, "PBE0-D3(BJ)": 1.75, "r²SCAN-D4": 1.71, "B2GP-PLYP-D3(BJ)": 1.72, "CCSD(T)": 1.76}], "agreement": {"margin": 0.05, "all methods": {"on_each_member's_sign": {"agree": 7, "disagree": 0}, "on_each_pair's_order": {"agree": 20, "disagree": 0, "too_close_to_tell": 1}}, "PBE0-D3(BJ) against ωB97M-V": {"on_each_member's_sign": {"agree": 7, "disagree": 0}, "on_each_pair's_order": {"agree": 20, "disagree": 0, "too_close_to_tell": 1}, "mean_difference": -0.00714, "mean_absolute_difference_as_percent_of_the_mean_size": 1.5, "mean_absolute_difference_in_changes_between_members_as_percent_of_their_mean_size": 6.9}, "r²SCAN-D4 against ωB97M-V": {"on_each_member's_sign": {"agree": 7, "disagree": 0}, "on_each_pair's_order": {"agree": 20, "disagree": 0, "too_close_to_tell": 1}, "mean_difference": -0.0529, "mean_absolute_difference_as_percent_of_the_mean_size": 2.3, "mean_absolute_difference_in_changes_between_members_as_percent_of_their_mean_size": 6.7}, "B2GP-PLYP-D3(BJ) against ωB97M-V": {"on_each_member's_sign": {"agree": 7, "disagree": 0}, "on_each_pair's_order": {"agree": 20, "disagree": 0, "too_close_to_tell": 1}, "mean_difference": -0.0843, "mean_absolute_difference_as_percent_of_the_mean_size": 3.3, "mean_absolute_difference_in_changes_between_members_as_percent_of_their_mean_size": 3.2}, "CCSD(T) against ωB97M-V": {"on_each_member's_sign": {"agree": 7, "disagree": 0}, "on_each_pair's_order": {"agree": 20, "disagree": 0, "too_close_to_tell": 1}, "mean_difference": -0.0257, "mean_absolute_difference_as_percent_of_the_mean_size": 1.2, "mean_absolute_difference_in_changes_between_members_as_percent_of_their_mean_size": 4.0}}}]}